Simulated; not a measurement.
{"formula": "SrPS4", "space_group": "P-1", "property": "phonon spectrum", "method": {"name": "harmonic phonons by finite displacements in r²SCAN+rVV10", "program": "The DFT code for the forces and phonopy 4.13 for the interpolation, with our own scripts for the force constants and sums", "known_error": "In our tests of r²SCAN on insulators without moments, the highest optical frequency at Γ, without any longitudinal shift, was typically 1.3% from the measured one (91 crystals) and the entropy at 298 K 1.2% (62), with nine in ten within about 6 and 4%, but one soft polar mode was 30% too low."}, "notes": ["The force constants are from frozen waves at 8 distinct wavevectors, on a superlattice that is at least 12 Å across.", "The LO–TO splitting is from Born charges and ε∞ found by perturbation theory with r²SCAN.", "The optical frequencies at Γ are without the shift of the longitudinal modes.", "The sums over the modes are given whether or not the crystal survives to each temperature, and leave out anharmonicity and thermal expansion.", "An instability between the calculated wavevectors could be missed, as could a weak one to a uniform strain.", "The Debye temperature is that of a Debye spectrum with the same mean frequency, and can lie far from the usual one, which rests on the sound waves.", "Wavevectors q are in the reciprocal axes of the conventional cell.", "The remaining notes are on the crystal's structure and ground state.", "The gap in r²SCAN+rVV10 is typically 20 to 30% too narrow, by our tests."], "caution": "Some of these results are doubtful; see the notes after them.", "values": {"has_imaginary_modes": false, "highest_frequency_cm-1": 637, "optical_frequencies_at_gamma_cm-1": [47, 64, 77, 85, 92, 104, 109, 125, 127, 139, 143, 149, 151, 161, 188, 202, 207, 226, 241, 244, 260, 267, 272, 294, 396, 397, 437, 460, 511, 583, 596, 610, 621], "highest_longitudinal_frequency_at_gamma_cm-1": 637, "frequencies_at_zone_boundary_cm-1": {"q = (1/2, 1/2, 0)": [21, 26, 56, 58, 75, 90, 91, 99, 105, 114, 128, 134, 137, 142, 147, 152, 165, 177, 202, 211, 224, 240, 240, 260, 270, 271, 291, 395, 396, 436, 465, 510, 591, 595, 617, 621], "q = (0, 0, 1/2)": [28, 37, 49, 51, 66, 85, 90, 94, 97, 109, 124, 132, 137, 150, 152, 156, 161, 170, 197, 216, 227, 244, 244, 264, 268, 272, 296, 397, 399, 438, 472, 511, 586, 594, 618, 628], "q = (0, 1/2, 0)": [35, 37, 48, 62, 71, 85, 92, 95, 104, 118, 121, 126, 134, 145, 149, 152, 163, 170, 201, 217, 232, 240, 247, 263, 267, 272, 293, 397, 397, 438, 461, 511, 603, 606, 613, 614], "q = (0, 1/2, 1/2)": [37, 41, 53, 74, 76, 82, 87, 94, 114, 117, 118, 121, 135, 137, 150, 156, 159, 194, 196, 209, 230, 238, 246, 261, 267, 272, 295, 396, 397, 436, 461, 511, 592, 600, 621, 621], "q = (1/2, 0, 1/2)": [45, 49, 52, 66, 79, 84, 93, 95, 110, 116, 118, 131, 131, 139, 144, 159, 161, 187, 195, 208, 224, 233, 244, 264, 272, 276, 291, 396, 399, 437, 468, 512, 582, 601, 621, 623], "q = (1/2, 1/2, 1/2)": [46, 48, 58, 59, 77, 89, 92, 98, 99, 114, 125, 137, 139, 146, 154, 158, 161, 164, 194, 213, 227, 239, 243, 260, 265, 273, 294, 395, 397, 437, 465, 512, 583, 609, 611, 623], "q = (1/2, 0, 0)": [47, 52, 59, 66, 84, 84, 90, 100, 105, 117, 121, 131, 134, 140, 144, 149, 162, 169, 196, 212, 229, 235, 244, 259, 271, 278, 294, 396, 398, 437, 471, 513, 588, 593, 617, 626]}, "dispersion_cm-1": {"(ζ, 0, 0)": {"ζ = 0": [0, 0, 0, 47, 65, 77, 92, 92, 107, 109, 125, 127, 141, 143, 149, 158, 161, 189, 202, 207, 226, 243, 244, 263, 271, 272, 294, 396, 399, 437, 472, 511, 586, 596, 621, 624], "ζ = 1/4*": [29, 35, 47, 55, 74, 82, 86, 102, 106, 114, 123, 126, 136, 144, 146, 155, 160, 179, 198, 212, 229, 238, 245, 260, 271, 276, 294, 395, 400, 438, 470, 513, 587, 595, 619, 626], "ζ = 1/2": [47, 52, 59, 66, 84, 84, 90, 100, 105, 117, 121, 131, 134, 140, 144, 149, 162, 169, 196, 212, 229, 235, 244, 259, 271, 278, 294, 396, 398, 437, 471, 513, 588, 593, 617, 626]}, "(0, ζ, 0)": {"ζ = 0": [0, 0, 0, 47, 66, 77, 85, 92, 104, 109, 125, 128, 143, 143, 149, 161, 162, 194, 202, 207, 226, 241, 244, 263, 272, 272, 294, 396, 399, 437, 465, 511, 596, 606, 611, 621], "ζ = 1/4*": [23, 30, 42, 56, 66, 79, 83, 96, 101, 118, 122, 129, 137, 146, 149, 157, 159, 184, 200, 213, 230, 240, 246, 263, 268, 273, 294, 396, 398, 437, 463, 511, 599, 606, 611, 618], "ζ = 1/2": [35, 37, 48, 62, 71, 85, 92, 95, 104, 118, 121, 126, 134, 145, 149, 152, 163, 170, 201, 217, 232, 240, 247, 263, 267, 272, 293, 397, 397, 438, 461, 511, 603, 606, 613, 614]}, "(0, 0, ζ)": {"ζ = 0": [0, 0, 0, 47, 64, 77, 85, 92, 109, 110, 125, 136, 140, 143, 149, 158, 161, 194, 202, 208, 226, 242, 244, 262, 272, 272, 294, 396, 401, 437, 472, 511, 585, 596, 621, 623], "ζ = 1/4*": [17, 26, 43, 47, 65, 69, 84, 94, 106, 120, 125, 131, 139, 143, 151, 156, 160, 184, 199, 213, 227, 243, 244, 263, 270, 273, 295, 396, 400, 437, 472, 511, 585, 595, 619, 626], "ζ = 1/2": [28, 37, 49, 51, 66, 85, 90, 94, 97, 109, 124, 132, 137, 150, 152, 156, 161, 170, 197, 216, 227, 244, 244, 264, 268, 272, 296, 397, 399, 438, 472, 511, 586, 594, 618, 628]}}, "density_of_states": {"bin_width_cm-1": 40, "percent_of_modes": [3, 11, 14, 17, 8, 8, 12, 3, 0, 5, 3, 3, 3, 0, 4, 7]}, "mean_frequency_cm-1": 244, "mean_frequency_by_element_cm-1": {"Sr": 95, "P": 410, "S": 239}, "debye_temperature_of_the_mean_frequency_K": 468, "widest_gap_cm-1": 98, "branch_groups": [{"branches": 20, "range_cm-1": [0, 217], "kinetic_energy_percent": {"S": 63, "Sr": 30}}, {"branches": 3, "range_cm-1": [224, 247], "kinetic_energy_percent": {"S": 93}}, {"branches": 3, "range_cm-1": [258, 278], "kinetic_energy_percent": {"S": 86, "P": 13}}, {"branches": 1, "range_cm-1": [291, 296], "kinetic_energy_percent": {"S": 77, "P": 23}}, {"branches": 2, "range_cm-1": [394, 402], "kinetic_energy_percent": {"S": 79, "P": 21}}, {"branches": 1, "range_cm-1": [435, 438], "kinetic_energy_percent": {"S": 95}}, {"branches": 1, "range_cm-1": [459, 486], "kinetic_energy_percent": {"S": 57, "P": 43}}, {"branches": 1, "range_cm-1": [509, 514], "kinetic_energy_percent": {"S": 63, "P": 37}}, {"branches": 4, "range_cm-1": [582, 637], "kinetic_energy_percent": {"P": 63, "S": 37}}], "zero_point_energy_meV_per_atom": 45.3, "vibrational_free_energy_meV_per_atom": {"50 K": 45, "100 K": 41, "200 K": 24, "298 K": -3, "600 K": -124, "1000 K": -342}, "vibrational_entropy_J_per_K_mol_atoms": {"50 K": 4.0, "100 K": 10.7, "200 K": 21.8, "298 K": 29.9, "600 K": 45.9, "1000 K": 58.3}, "isochoric_heat_capacity_J_per_K_mol_atoms": {"50 K": 6.6, "100 K": 12.8, "200 K": 18.9, "298 K": 21.5, "600 K": 23.9, "1000 K": 24.6}, "isochoric_specific_heat_at_298_K_J_per_g_K": 0.523, "mean_on_site_force_constant_N_per_m": {"Sr": 59, "P": 385, "S": 151}, "rms_displacement_along_one_axis_at_298_K_Å": null, "rms_displacement_along_one_axis_at_0_K_Å": null, "rms_displacement_by_axis_at_298_K_Å": null}, "structure": {"cell": {"a": 6.188, "b": 6.975, "c": 7.587, "alpha": 81.8, "beta": 86.6, "gamma": 66.59}, "sites": [["Sr", "2i", 0.1704, 0.236, 0.2793], ["P", "2i", 0.2091, 0.2168, 0.7544], ["S", "2i", 0.0828, 0.6813, 0.0974], ["S", "2i", 0.2561, 0.9545, 0.6453], ["S", "2i", 0.2805, 0.4379, 0.5899], ["S", "2i", 0.4898, 0.8658, 0.078]], "relaxed_in": "r²SCAN+rVV10", "starting_structure": "a calculated one from the Alexandria database"}, "ground_state": {"method": "r²SCAN+rVV10", "program": "dft", "energy_above_hull_meV_per_atom": 61, "magnetic_order": "none"}, "notes_on_the_results": {"notes": ["No mode is imaginary at the wavevectors that were calculated. Between them the interpolation dips to 7i cm⁻¹ in a few modes, which is probably its own error. Calculated directly at q = (1/8, 0, −1/8), where it gave 6i, the lowest mode is 15 cm⁻¹.", "The zone's boundary is listed only where a wave doubles the cell. The softest mode there has 52% of its kinetic energy on S, 35% on Sr and 13% on P.", "The displacements are unsettled and may be far off, and the sums at 50 to 200 K are less sure than the rest, since they rest on the longest waves, which the interpolation makes too soft.", "The dispersion's lines are in the reciprocal axes of the conventional cell, and run from Γ up to the wave that doubles the primitive cell. A point with * is interpolated, which is least sure for the lowest branches, and can make a real mode imaginary. At ζ = 0 the longitudinal modes have their shift for that direction. Here the interpolation may well make the lowest modes too soft."]}, "run_times": {"this_property": ["r²SCAN+rVV10 single point, 182 runs: from 6 s (12 atoms, 96 k-points) to 86 s (96 atoms, 15 k-points) on 16 vCPUs, summing to 62 min.", "r²SCAN DFPT permittivity and Born charges with their ground state (12 atoms, 60 k-points, further k-points of its own for the field's response): 22 s on 16 vCPUs (AMD EPYC).", "phonopy, phonon spectrum and thermal properties from given force constants (12 atoms): 5 s on 4 vCPUs (AMD EPYC).", "phonopy, phonon density of states from given force constants (12 atoms): 2 s on 4 vCPUs (AMD EPYC).", "phonopy, phonon dispersion from given force constants (12 atoms): 2 s on 4 vCPUs (AMD EPYC).", "Together these used 17 vCPU-hours."]}}